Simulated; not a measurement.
{"formula": "Cs2ZnSiS4", "space_group": "Fddd", "property": "Bader charges", "method": {"name": "r²SCAN+rVV10, with Bader's analysis of the density", "program": "our DFT code", "known_error": "In our tests on over 100 crystals, our DFT code's and VASP's mean charges of an element differed by 0.01 e in the median, and by about 0.3 e at most, in perchlorates, where our DFT code's match a calculation with all the electrons."}, "notes": ["A Bader charge is not an oxidation state: in a salt it's usually smaller, and in an alloy it also counts how the atoms share the space.", "Our own script averages the atoms' charges, and gives any maximum of the density on a bond between two like atoms of a non-metal or metalloid to those atoms.", "The remaining notes are on the crystal's structure and ground state.", "The gap in r²SCAN+rVV10 is typically 20 to 30% too narrow, by our tests."], "caution": "The crystal's structure or ground state is in some doubt; see the notes after the results.", "structure": {"origin_choice": 2, "cell": {"a": 5.788, "b": 13.348, "c": 24.354}, "sites": [["Cs", "16g", 0.125, 0.125, 0.3012], ["Zn", "8a", 0.125, 0.125, 0.125], ["Si", "8b", 0.125, 0.125, 0.625], ["S", "32h", 0.0994, 0.285, 0.8257]], "relaxed_in": "r²SCAN+rVV10", "starting_structure": "a calculated one from the Alexandria database"}, "values": {"mean_charges_e": {"Cs": 0.84, "Zn": 0.91, "Si": 2.69, "S": -1.32}, "mean_basin_volumes_Å3": {"Cs": 38.6, "Zn": 13.0, "Si": 5.6, "S": 34.8}}, "ground_state": {"method": "r²SCAN+rVV10", "program": "our DFT code", "energy_above_hull_meV_per_atom": 10, "magnetic_order": "none"}, "notes_on_the_results": {"notes": ["The remaining notes are on the crystal's structure and ground state.", "The crystal lies 10 meV per atom above another structure of this formula, one from our own calculations in space group C2."]}, "run_times": {"this_property": ["Our DFT code, r²SCAN+rVV10 single point with Bader charges (16 atoms, 80 k-points): 51 s on 4 vCPUs (Intel Xeon)."]}}